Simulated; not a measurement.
{"formula": "K2LiAlP2", "space_group": "Ibam", "property": "point defect", "of": {"defect": "Mg on Li's site"}, "method": {"name": "r²SCAN supercell at one k-point, searched from several starting structures in PBEsol, corrected for its size, and set against HSE06's band edges", "program": "VASP 6.6.1, with our DFT code for the band edges and the permittivity, and pydefect 0.10.1 for the correction"}, "notes": ["Charges from +1 to −1 were calculated, in a supercell of 60 atoms whose images lie 12.1 Å apart. There, at one mean-value k-point, away from Γ, VASP relaxed ten defect structures with PBEsol, and then, with r²SCAN, the best at each charge that the defect held. A relaxation stops, often at its first step in the second functional, once it is predicted to gain under 4 meV more in the first or 8 meV in the second, and that gain is counted. One that runs out of steps may have up to 50 meV left. The size correction (after Kumagai and Oba) uses a static permittivity of 8.3 to 11.1 by axis.", "The remaining notes are on the crystal's structure and ground state.", "The gap in r²SCAN is typically 20 to 30% too narrow, by our tests."], "caution": "Some of these results are doubtful; see the notes after them.", "values": {"host_band_gap_eV": 2.64, "stable_charges": [1, 0], "further_charges_may_be_stable": true, "transition_levels": [{"charges": "+1/0", "above_valence_band_eV": 2.56, "below_conduction_band_eV": 0.08, "kind": "shallow donor"}], "formation_energy_with_fermi_level_at_valence_band_top_eV": {"+1": -1.22, "0": 1.35}, "formation_energy_with_fermi_level_in_mid_gap_eV": 0.11, "growth_for_these_energies": {"favours_the_defect": "most", "chemical_potentials_from_elements_at_0_K_eV": {"Mg": -0.47, "Li": -0.83}, "in_equilibrium_with": ["elemental Al", "solid K₃Al₂P₃ (structure by analogy)", "solid KMgP from the Materials Project"]}}, "structure": {"cell": {"a": 6.145, "b": 14.741, "c": 6.092}, "sites": [["K", "8j", 0.2265, 0.1741, 0], ["Li", "4a", 0, 0, 0.25], ["Al", "4b", 0.5, 0, 0.25], ["P", "8j", 0.2207, 0.4114, 0]], "relaxed_in": "r²SCAN", "starting_structure": "a calculated one from the Materials Project"}, "ground_state": {"method": "r²SCAN", "program": "our DFT code", "energy_above_hull_meV_per_atom": 0, "magnetic_order": "none"}, "notes_on_the_results": {"notes": ["Aligned by the mean electrostatic potential, HSE06's valence-band top lies 0.31 eV below r²SCAN's, and its conduction-band bottom 0.05 eV above r²SCAN's, whose gap is 2.28 eV with the supercell's settings. Unless it is said below, a deep level stays put while those edges move, so its depth changes by that edge's shift.", "The level (+1/0) is shallow: no deeper state of its electron was found by a search that began in PBEsol, and a hydrogen-like model with a calculated band mass of 0.56 free-electron masses binds it by roughly 0.083 eV.", "At a charge of +1, it has 4 P at 2.61 Å, 2 Li at 3.09 Å and 2 Al at 3.11 Å, where Li had 4 P at 2.64 Å, 2 Li at 3.05 Å and 2 Al at 3.07 Å.", "At a charge of −1 the extra electrons spread widely from each of the search's usual starting structures that settled in PBEsol, whose conduction band lies too low. So four distorted starting structures were relaxed again at a k-point where that band lies 0.24 eV higher. None gave a settled structure with those electrons localised in the gap. A DX centre isn't ruled out.", "With the Fermi level less than 1.22 eV above the valence-band top its energy is below zero, so it would form until it had pushed the Fermi level back.", "Only the nearest neighbours are listed, so longer bonds may be left out. HSE06 often makes so wide a gap too narrow, by a few tenths of an eV or, in the widest, by over 2 eV, so levels may lie further from one edge or both than is given, and one just inside the true gap may be missed. The edges' error also passes into the formation energies of charged states, and of those with a shallow or localised carrier."], "on_the_method": {"known_error": "Twenty donors' levels were 0.15 eV from measured ones on average, but the seven deeper than 0.1 eV were 0.4 off and the worst 1.4; formation energies were 0.5 eV off for Schottky and Frenkel pairs, nearly all in halides, and a like calculation of neutral oxygen vacancies was 0.8 eV off."}}, "run_times": {"this_property": ["Our DFT code, r²SCAN single point (12 atoms, 32 k-points): 4 s on 4 vCPUs (AMD EPYC).", "Our DFT code, HSE06 single point with band energies (12 atoms, 32 k-points, bands at 8 k-points): 2.7 min on 16 vCPUs (Intel Xeon).", "Our DFT code, r²SCAN single point with band energies (12 atoms, 64 k-points, bands at 4 k-points): 10 s on 4 vCPUs (Intel Xeon).", "Our DFT code, r²SCAN DFPT Γ-point phonons, permittivity and Born charges with their ground state (12 atoms, 64 k-points, further k-points of its own for the field's response): 33 s on 4 vCPUs (AMD EPYC).", "pydefect, finite-size charge corrections, 9 runs: 2 to 3 s each on 4 vCPUs (AMD EPYC), summing to 26 s.", "Its runs, timed or not, include those on the perfect crystal, and any on an element, but not those behind its hull of competing phases."]}}